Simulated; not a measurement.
{"formula": "Sc3Mg3Rh2", "space_group": "P-62m", "property": "surface energy and work function", "of": {"face": "(0 0 0 1)", "terminations": ["3 Sc, with Mg3Rh2 at 1.61 Å beneath it as cut", "Mg3Rh2, with 3 Sc at 1.61 Å beneath it as cut"]}, "method": {"name": "r²SCAN on a slab", "program": "dft", "known_error": "In our r²SCAN tests, work functions were 0.2 eV too low on average and up to 0.7 (37 faces of 16 crystals), and five elements' mean surface energies within 21% of measurement; compounds' are untested."}, "notes": ["The surface stress is rough: in our test on one face of a metal, it went from 0.8 to 1.9 N/m with the mesh and the thickness.", "The slab's two sides differ, so its energy and stress are their means, and any pair of numbers is in the order of the terminations.", "The slab is bare and stoichiometric. A learned potential (PET-OMat) chose its cut and starting positions, from which r²SCAN relaxed it, with its middle held. A reconstruction may have been missed, and no other thickness was tried."], "values": {"mean_surface_energy_J_per_m2": 1.26, "work_function_eV": [2.67, 3.77], "mean_tensile_surface_stress_averaged_over_directions_N_per_m": 1.7, "outer_atoms_move_out_from_slab_middle_A": [{"Sc": -0.1}, {"Mg": 0.48, "Rh": -0.29}]}, "structure": {"cell": {"a": 7.532, "c": 3.219}, "sites": [["Sc", "3f", 0.4271, 0, 0], ["Mg", "3g", 0.7687, 0, 0.5], ["Rh", "2d", "1/3", "2/3", 0.5]], "relaxed_in": "r²SCAN", "starting_structure": "a calculated one from the Alexandria database", "slab": {"atoms": 32, "thickness_A": 12.9, "surface_cell": {"a": 7.53, "b": 7.53, "gamma": 120.0}}}, "ground_state": {"method": "r²SCAN", "program": "dft", "energy_above_hull_meV_per_atom": 61, "magnetic_order": "none"}, "notes_on_the_results": {"notes": ["The cut breaks 18.3 Sc–Mg (3.03 to 3.22 Å), 12.2 Sc–Rh (2.76 Å), 6.1 Mg–Mg (3.22 Å), 6.1 Sc–Sc (3.22 Å) and 4.1 Rh–Rh (3.22 Å) bonds per nm², for the two new faces together."]}, "run_times": {"this_property": ["The learned potential PET-OMat, first guess at the structure, which DFT may not use (8 atoms): 6 s on 4 vCPUs (AMD EPYC).", "The learned potential PET-OMat, screening and relaxations of candidate slabs, 3 runs (at most 112 atoms): from 48 s (1 face) to 2.7 min (8 faces) on 16 vCPUs (AMD EPYC), summing to 4.5 min.", "r²SCAN relaxation in a fixed cell, 5 runs (cell with vacuum): from 47 s (24 atoms, 36 k-points, 5 steps) to 7.8 min (64 atoms, 15 k-points, 13 steps) on 16 vCPUs (Intel Xeon), summing to 13 min.", "r²SCAN single point, 8 runs: from 31 s (16 atoms, 720 k-points) to 3.4 min (64 atoms, 40 k-points, cell with vacuum) on 16 vCPUs, summing to 11 min.", "r²SCAN single point, 2 runs (8 atoms): 61 s (1,344 k-points) and 3.5 min (1,530 k-points) on 4 vCPUs (Intel Xeon).", "Together these used 8.0 vCPU-hours.", "These runs were for 5 cuts of its faces together."]}}